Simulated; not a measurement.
{"formula": "Rb3YTa2O8", "space_group": "P-3m1", "property": "effective masses", "method": {"name": "r²SCAN without spin–orbit coupling or phonons, as the bare bands' conductivity masses, averaged over each edge's carriers at 300 K", "program": "The DFT code and BoltzTraP2 26.3.1", "known_error": "We have no test on bands as narrow as its holes', whose masses depend strongly on the functional, and whose real carriers often hop as small polarons, while in our tests the electrons' masses of 12 semiconductors were 8% off HSE06's."}, "notes": ["A carrier's mass is the harmonic mean over directions.", "The distance to the next band is the least at one k-point, among the states within 0.1 eV of the edge.", "The remaining notes are on the crystal's structure and ground state.", "In a wide-gap oxide of Ti, V, Nb, Ta, Mo or W, the gap in r²SCAN is typically 0 to 15% below the measured edge of absorption, by our tests."], "values": {"electron_mass_mₑ": 0.51, "electron_masses_by_direction_mₑ": {"in the ab plane": 0.47, "along c": 0.58}, "electron_density_of_states_mass_mₑ": 0.5, "effective_density_of_conduction_states_at_300_K_per_cm3": 8.8e+18, "conduction_bottom_at": "Γ", "distance_to_the_next_conduction_band_eV": 0.17, "hole_mass_mₑ": 4.5, "hole_masses_by_direction_mₑ": {"in the ab plane": 4.7, "along c": 4.1}, "hole_density_of_states_mass_mₑ": 9.5, "effective_density_of_valence_states_at_300_K_per_cm3": 7.3e+20, "valence_top_at": "M", "distance_to_the_next_valence_band_eV": 0.0}, "structure": {"cell": {"a": 6.193, "c": 7.914}, "sites": [["Rb", "1a", 0, 0, 0], ["Rb", "2d", "1/3", "2/3", 0.3153], ["Y", "1b", 0, 0, 0.5], ["Ta", "2d", "1/3", "2/3", 0.7541], ["O", "2d", "1/3", "2/3", 0.9814], ["O", "6i", 0.1702, 0.8298, 0.6702]], "relaxed_in": "r²SCAN", "starting_structure": "a calculated one from the Alexandria database"}, "ground_state": {"method": "r²SCAN", "program": "dft", "energy_above_hull_meV_per_atom": 19, "magnetic_order": "none"}, "run_times": {"this_property": ["r²SCAN single point with band energies (14 atoms, 36 k-points, bands at 38 k-points): 20 s on 4 vCPUs (Intel Xeon).", "r²SCAN single point with band energies, 4 runs (14 atoms, 36 k-points): from 9 s (bands at 232 k-points) to 23 s (bands at 123 k-points) on 16 vCPUs, summing to 65 s.", "BoltzTraP2, band interpolation and Boltzmann transport (14 atoms, 8 bands, 353 irreducible k-points): 4 s on 4 vCPUs (AMD EPYC).", "Together these used 19 vCPU-minutes."]}}